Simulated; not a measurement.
{"formula": "Sn2O(CN2)", "space_group": "Pccn", "property": "self-trapping of a carrier as a small polaron", "of": {"carrier": "electron"}, "method": {"name": "r²SCAN supercell at one k-point, searched from several distortions in PBEsol, with the carrier's self-interaction avoided by taking its energy from an orbital of the distorted, neutral cell and its forces from a run with a twentieth of it", "program": "VASP 6.6.1, with our DFT code for the permittivities", "known_error": "In 34 cases in oxides and halides, of which only three were free holes, it agreed with measurement on whether a carrier traps itself."}, "notes": ["A starting distortion around a single atom was calculated for Sn and C, and for no other element.", "The values leave out spin–orbit coupling.", "The remaining notes are on the crystal's structure and ground state.", "The gap in r²SCAN is typically 20 to 30% too narrow, by our tests."], "structure": {"cell": {"a": 5.46, "b": 13.506, "c": 5.561}, "sites": [["Sn", "8e", 0.0476, 0.1505, 0.4651], ["C", "4a", 0, 0, 0], ["O", "4c", 0.25, 0.25, 0.2504], ["N", "8e", 0.1231, 0.0665, 0.0874]], "relaxed_in": "r²SCAN", "starting_structure": "a calculated one from the Materials Cloud three-dimensional crystals database, as copied in the data set Massive Atomic Diversity"}, "values": {"trapping_energy_eV": 0.0}, "ground_state": {"method": "r²SCAN", "program": "our DFT code", "energy_above_hull_meV_per_atom": 78, "magnetic_order": "none"}, "notes_on_the_results": {"notes": ["The supercell has 96 atoms, and its images lie 11.1 Å apart. In that cell, at one mean-value k-point, away from Γ, VASP relaxed four starting distortions with PBEsol, in which none bound the electron, and then the likeliest of them with r²SCAN. In r²SCAN, at that k-point, the undistorted cell's lowest empty orbital is 70% on Sn, 21% on C and 6% on N, counting only what lies within spheres about the atoms, which would miss much of it if it is s-like.", "No self-trapped electron was found. From the likeliest starting structure it spread too far to count as localised in both functionals, even when the forces that it exerts on the atoms were artificially increased. So the trapping energy is given as 0. A large polaron, wider than the cell, isn't ruled out."]}, "run_times": {"this_property": ["Our DFT code, r²SCAN single point (24 atoms, 24 k-points): 17 s on 4 vCPUs (AMD EPYC).", "Our DFT code, r²SCAN DFPT Γ-point phonons, permittivity and Born charges with their ground state (24 atoms, 40 k-points, further k-points of its own for the field's response): 1.8 min on 16 vCPUs (AMD EPYC).", "Our DFT code, r²SCAN DFPT Γ-point phonons with their ground state (24 atoms, 168 k-points): 3.5 min on 16 vCPUs (AMD EPYC)."]}}